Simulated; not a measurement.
{"formula": "MgZn3", "space_group": "Pmmn", "property": "relaxed structure and formation energy", "method": {"name": "r²SCAN", "program": "dft", "known_error": "On alloys and other crystals with few anions or none in our tests, it missed measured formation enthalpies by 0.05 eV per atom and volumes by 1.5% on average. Its competing phases and elements may have used any of our builds. Put on one zero, their energies agreed within 0.13 meV per atom in nine of ten, but about one magnetic run in fifty ended in another state."}, "notes": ["A learned potential took the relaxation's first steps, and DFT finished it. No distortion of lower symmetry was looked for, except any that an order of spins or orbitals brings, so the crystal may be unstable against one.", "The hull is built from a list of measured and predicted phases of these elements, in the same method. Most of those were relaxed by a learned potential and then loosely by DFT, which in a few left the potential's cell as it was.", "The states at the Fermi level are averaged over about 0.1 eV.", "A label such as Zn1 counts that element's sites, in the structure's order.", "The formation energy is relative to hcp Mg and hcp Zn."], "caution": "Some of these results are doubtful; see the notes after them.", "values": {"formation_energy_eV_per_atom": -0.073, "energy_above_hull_meV_per_atom": 54, "cohesive_energy_eV_per_atom": 1.6, "band_gap_eV": 0.0, "states_at_fermi_level_per_eV_per_atom": 0.24, "unenhanced_sommerfeld_coefficient_mJ_per_K2_per_mol_of_atoms": 0.56, "density_g_per_cm3": 5.68, "volume_Å3_per_atom": 16.11, "magnetic_order": "none", "dimensions_of_bonding": 3, "is_polar": false, "nearest_neighbours_Å": {"Zn–Zn": 2.58, "Mg–Zn": 2.84}, "neighbours": {"Mg": "12 Zn (10 at 2.84 to 2.89 and 2 at 3.41 Å)", "Zn1": "6 Zn (4 at 2.58 and 2 at 2.62 Å) and 4 Mg (2 at 2.84 and 2 at 2.88 Å)", "Zn2": "7 Zn at 2.58 to 2.75 Å and 4 Mg (2 at 2.88, 1 at 2.89 and 1 at 3.41 Å)"}, "shortest_distances_of_other_pairs_Å": {"Mg–Mg": 3.6}, "lowest_mixture_of_other_formulas": [{"formula": "MgZn2", "space_group": "P6_3/mmc", "share_of_atoms": 0.536, "formation_energy_eV_per_atom": -0.165, "structure_is_from": "the Materials Project"}, {"formula": "Mg2Zn11", "space_group": "Pm-3", "share_of_atoms": 0.464, "formation_energy_eV_per_atom": -0.084, "structure_is_from": "the Materials Project"}], "energy_above_that_mixture_meV_per_atom": 54}, "structure": {"origin_choice": 2, "cell": {"a": 4.217, "b": 5.405, "c": 5.655}, "sites": [["Mg", "2a", 0.25, 0.25, 0.0974], ["Zn", "2b", 0.25, 0.75, 0.2493], ["Zn", "4e", 0.25, 0.5048, 0.6485]], "relaxed_in": "r²SCAN", "before_relaxation": {"source": "a calculated one from the Alexandria database", "space_group": "Pmmn", "origin_choice": 2, "cell": {"a": 4.296, "b": 5.56, "c": 5.577}, "sites": [["Mg", "2a", 0.25, 0.25, 0.1091], ["Zn", "2b", 0.25, 0.75, 0.2354], ["Zn", "4e", 0.25, 0.5041, 0.6519]]}}, "notes_on_the_results": {"notes": ["Another structure of this formula, one from Alexandria in space group R-3m, lies 31 meV per atom below the crystal. That structure has a formation energy of −0.104 eV per atom and 15.9 Å³ per atom, and is listed with 12 atoms in its primitive cell. On its own mesh of k-points, that structure's gap is zero in r²SCAN.", "No lower state came from starting with parallel spins."]}, "run_times": {"relaxation_and_ground_state": ["The learned potential PET-MAD, first guess at the structure, which DFT may not use (8 atoms): 16 s on 4 vCPUs (AMD EPYC).", "r²SCAN single point, 5 runs (8 atoms): from 12 s (72 k-points, spin-polarised) to 26 s (700 k-points) on 4 vCPUs (Intel Xeon), summing to 90 s.", "r²SCAN relaxation, 3 runs (8 atoms): from 5 s (300 k-points, 2 steps) to 20 s (700 k-points, 6 steps) on 16 vCPUs (Intel Xeon), summing to 36 s.", "r²SCAN single point with band energies (8 atoms, 350 k-points, bands at 300 k-points): 13 s on 16 vCPUs (Intel Xeon).", "Together these used 20 vCPU-minutes."]}}